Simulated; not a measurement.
{"formula": "BaIn2Sn6", "space_group": "Immm", "property": "relaxed structure and formation energy", "method": {"name": "r²SCAN", "program": "dft", "known_error": "On alloys and other crystals with few anions or none in our tests, it missed measured formation enthalpies by 0.05 eV per atom and volumes by 1.5% on average. Its competing phases and elements may have used any of our builds. Put on one zero, their energies agreed within 0.13 meV per atom in nine of ten, but about one magnetic run in fifty ended in another state."}, "notes": ["A learned potential took the relaxation's first steps, and DFT finished it. No distortion of lower symmetry was looked for, except any that an order of spins or orbitals brings, so the crystal may be unstable against one.", "The values with spin–orbit coupling rest on a further run, with no atom moved. All the others leave it out.", "The hull is built from a list of measured and predicted phases of these elements, in the same method. Most of those were relaxed by a learned potential and then loosely by DFT, which in a few left the potential's cell as it was.", "The states at the Fermi level are averaged over about 0.1 eV.", "A label such as Sn1 counts that element's sites, in the structure's order.", "The formation energy is relative to bcc Ba, tetragonal In and grey Sn.", "Our list of phases has no other structure of this formula, so none was compared.", "r²SCAN puts grey tin, the reference for Sn, about 0.1 eV per atom too far below white tin, the metal (against the real difference in Mehl et al., arXiv:2010.07168). So a metal's formation energy can be about 0.1 eV too high for each Sn atom, as our fit to measured intermetallics also finds, with a wide scatter. That changes its energy above the hull only where elemental Sn is a competing phase."], "values": {"formation_energy_eV_per_atom": -0.1, "energy_above_hull_meV_per_atom": 158, "cohesive_energy_eV_per_atom": 3.03, "band_gap_eV": 0.0, "states_at_fermi_level_per_eV_per_atom": 0.43, "unenhanced_sommerfeld_coefficient_mJ_per_K2_per_mol_of_atoms": 1.01, "density_g_per_cm3": 6.19, "volume_Å3_per_atom": 32.16, "magnetic_order": "none", "formation_energy_with_spin_orbit_eV_per_atom": -0.1, "band_gap_with_spin_orbit_eV": 0.0, "states_at_fermi_level_with_spin_orbit_per_eV_per_atom": 0.43, "dimensions_of_bonding": 3, "is_polar": false, "nearest_neighbours_Å": {"Sn–Sn": 2.88, "In–Sn": 3.26, "Ba–Sn": 3.46}, "neighbours": {"Ba": "12 Sn (4 at 3.46 and 8 at 4.17 Å)", "In": "10 Sn (4 at 3.26, 2 at 3.30 and 4 at 3.68 Å) and 1 In at 3.34 Å", "Sn1": "3 Sn (1 at 2.88 and 2 at 3.21 Å), 4 In at 3.26 Å and 2 Ba at 3.46 Å", "Sn2": "4 Sn (2 at 3.00, 1 at 3.03 and 1 at 3.21 Å), 3 In (1 at 3.30 and 2 at 3.68 Å) and 2 Ba at 4.17 Å"}, "lowest_mixture_of_other_formulas": [{"formula": "Sn", "share_of_atoms": 0.556}, {"formula": "BaIn4", "space_group": "I4/mmm", "share_of_atoms": 0.278, "formation_energy_eV_per_atom": -0.513, "structure_is_from": "the Materials Project"}, {"formula": "BaSn2", "space_group": "P-3m1", "share_of_atoms": 0.167, "formation_energy_eV_per_atom": -0.696, "structure_is_from": "the Materials Project"}], "energy_above_that_mixture_meV_per_atom": 158}, "structure": {"cell": {"a": 4.8, "b": 7.871, "c": 15.32}, "sites": [["Ba", "2a", 0, 0, 0], ["In", "4j", 0.5, 0, 0.391], ["Sn", "4h", 0, 0.1826, 0.5], ["Sn", "8l", 0, 0.3077, 0.3007]], "relaxed_in": "r²SCAN", "before_relaxation": {"source": "a calculated one from the Alexandria database", "space_group": "Immm", "cell": {"a": 5.087, "b": 7.551, "c": 15.277}, "sites": [["Ba", "2a", 0, 0, 0], ["In", "4j", 0.5, 0, 0.3932], ["Sn", "4h", 0, 0.1891, 0.5], ["Sn", "8l", 0, 0.2981, 0.3003]]}}, "notes_on_the_results": {"notes": ["No moments survive from a start with parallel spins."]}, "run_times": {"relaxation_and_ground_state": ["The learned potential PET-MAD, first guess at the structure, which DFT may not use (9 atoms): 12 s on 4 vCPUs (Intel Xeon).", "r²SCAN single point, 4 runs (9 atoms): from 10 s (135 k-points, light settings) to 34 s (320 k-points) on 4 vCPUs, summing to 85 s.", "r²SCAN relaxation, 2 runs (9 atoms, 135 k-points): 5 s (2 steps) and 9 s (8 steps) on 16 vCPUs (AMD EPYC).", "r²SCAN single point with band energies (9 atoms, 160 k-points, bands at 153 k-points): 18 s on 16 vCPUs (Intel Xeon).", "r²SCAN single point with density of states (9 atoms, 72 k-points, 576-point k-mesh for the density of states): 6 s on 16 vCPUs (AMD EPYC).", "r²SCAN+SOC single point with density of states (9 atoms, 72 k-points, 576-point k-mesh for the density of states): 28 s on 16 vCPUs (AMD EPYC).", "Together these used 24 vCPU-minutes."]}}